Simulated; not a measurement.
{"formula": "Pd6Ga2Sb", "space_group": "P-62m", "property": "orbital make-up of the electronic states", "method": {"name": "r²SCAN, with Löwdin's projections of the states", "program": "our DFT code", "known_error": "In our tests on 61 crystals, our DFT code and VASP agreed within 0.05 eV on a centre and 1 point on a share nine times in ten, but another choice of orbitals often changes a share by 10 to 60% of itself, and typically moves a centre by 0.1 eV, or by 0.3 for an early metal's d and 0.7 for a metal's p."}, "notes": ["Our DFT code projects the states on free atoms' orbitals, made orthogonal by Löwdin's method, and our own script averages over energy, so counts and shares are approximate.", "A shell's centre is the mean energy of the middle 80% of its filled states, over all its element's atoms, and its marks are the means around their 10% and 90% points. Its count includes its share of the bonds, so a formally empty shell has one too.", "Energies are from the Fermi level, and states are counted down to −12 eV, or −17 for Ga 4s, Ga 4p, Sb 5s and Sb 5p. A shell may have gaps between its marks, so its centre is a mean and needn't be a level. Weight in a distant band can pull a mark far out, and the centre too.", "Densities of states are of both spins, and are converged to about 5%, except beside narrow peaks and in dips. Those at the Fermi level are averaged over about 0.1 eV, so beside a steep edge they take in its tail.", "The rest of the states lies in shells that aren't named, such as most elements' outer s, or in no orbital, as between the atoms. Most metals' empty p shells aren't projected on, so their neighbours' counts and shares take in part of that weight.", "These states are calculated without spin–orbit coupling, which would split Sb 5p."], "values": {"filled_shells": {"Pd 4d": {"electrons_per_atom": 9.3, "centre_eV": -2.87, "lower_mark_eV": -4.8, "upper_mark_eV": -1.3}, "Ga 4s": {"electrons_per_atom": 1.2, "centre_eV": -6.73, "lower_mark_eV": -8.3, "upper_mark_eV": -1.6}, "Ga 4p": {"electrons_per_atom": 2.0, "centre_eV": -3.36, "lower_mark_eV": -6.0, "upper_mark_eV": -0.6}, "Sb 5s": {"electrons_per_atom": 1.5, "centre_eV": -10.29, "lower_mark_eV": -11.9, "upper_mark_eV": -2.4}, "Sb 5p": {"electrons_per_atom": 3.2, "centre_eV": -4.52, "lower_mark_eV": -6.4, "upper_mark_eV": -0.7}}, "states_at_the_fermi_level_per_eV_per_atom": 0.34, "mean_states_per_eV_per_atom_in_ranges_from_the_fermi_level": {"−1.5 to 0 eV": 0.72, "−0.3 to 0 eV": 0.4, "0 to 0.3 eV": 0.25, "0 to 1.5 eV": 0.2}, "shares_at_the_fermi_level_percent": {"Pd 4d": 43, "Ga 4p": 21, "Sb 5p": 16, "Ga 4s": 6, "Sb 5s": 3, "the rest": 11}, "states_at_the_fermi_level_per_eV_per_atom_of_its_element": {"Pd 4d": 0.22, "Ga 4s": 0.096, "Ga 4p": 0.32, "Sb 5s": 0.078, "Sb 5p": 0.5}}, "structure": {"cell": {"a": 7.005, "c": 3.35}, "sites": [["Pd", "3f", 0.2911, 0, 0], ["Pd", "3g", 0.6125, 0, 0.5], ["Ga", "2c", "1/3", "2/3", 0], ["Sb", "1b", 0, 0, 0.5]], "relaxed_in": "r²SCAN", "starting_structure": "a calculated one from the Alexandria database"}, "ground_state": {"method": "r²SCAN", "program": "our DFT code", "energy_above_hull_meV_per_atom": 54, "magnetic_order": "none"}, "notes_on_the_results": {"notes": ["Within 1.5 eV of the Fermi level the density of states, per eV and atom and averaged over about 0.1 eV, is highest (1.98) at the lower end of that range. Within 1.5 eV of the Fermi level it is lowest (0.15) at +0.95 eV."]}, "run_times": {"this_property": ["Our DFT code, r²SCAN single point with density of states (9 atoms, 396 k-points, 2,420-point k-mesh for the density of states): 26 s on 16 vCPUs (AMD EPYC)."]}}